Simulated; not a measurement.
{"formula": "BaAu11Si", "space_group": "C2/m", "property": "relaxed structure and formation energy", "method": {"name": "r²SCAN", "program": "dft", "known_error": "On alloys and other crystals with few anions or none in our tests, it missed measured formation enthalpies by 0.05 eV per atom and volumes by 1.5% on average. Its competing phases and elements may have used any of our builds. Put on one zero, their energies agreed within 0.13 meV per atom in nine of ten, but about one magnetic run in fifty ended in another state."}, "notes": ["The values with spin–orbit coupling rest on a further run, with no atom moved. All the others leave it out.", "The hull is built from a list of measured and predicted phases of these elements, in the same method. Most of those were relaxed by a learned potential and then loosely by DFT, which in a few left the potential's cell as it was.", "In our tests the cohesive energies of 22 transition metals missed by 0.4 eV per atom on average, and a compound carries its elements' errors in proportion.", "The states at the Fermi level are averaged over about 0.1 eV.", "A label such as Au1 counts that element's sites, in the structure's order.", "The formation energy is relative to bcc Ba, fcc Au and diamond Si.", "Our list of phases has no other structure of this formula, so none was compared."], "values": {"formation_energy_eV_per_atom": -0.207, "energy_above_hull_meV_per_atom": 45, "cohesive_energy_eV_per_atom": 3.62, "band_gap_eV": 0.0, "states_at_fermi_level_per_eV_per_atom": 0.25, "unenhanced_sommerfeld_coefficient_mJ_per_K2_per_mol_of_atoms": 0.59, "density_g_per_cm3": 15.27, "volume_Å3_per_atom": 19.51, "magnetic_order": "none", "formation_energy_with_spin_orbit_eV_per_atom": -0.208, "band_gap_with_spin_orbit_eV": 0.0, "states_at_fermi_level_with_spin_orbit_per_eV_per_atom": 0.26, "dimensions_of_bonding": 3, "is_polar": false, "nearest_neighbours_Å": {"Au–Si": 2.46, "Au–Au": 2.76, "Ba–Au": 3.43}, "neighbours": {"Ba": "18 Au at 3.43 to 3.58 Å", "Au1": "2 Si at 2.76 Å, 8 Au (4 at 2.81 and 4 at 3.04 Å) and 2 Ba at 3.58 Å", "Au2": "10 Au at 2.76 to 2.95 Å and 2 Ba at 3.58 Å [icosahedron]", "Au3": "1 Si at 2.46 Å, 9 Au at 2.82 to 3.30 Å and 2 Ba at 3.48 and 3.57 Å", "Au4": "11 Au at 2.81 to 3.27 Å, 1 Si at 3.22 Å and 1 Ba at 3.43 Å", "Si": "10 Au (4 at 2.46, 2 at 2.76 and 4 at 3.22 Å)"}, "shortest_distances_of_other_pairs_Å": {"Ba–Si": 3.96}, "lowest_mixture_of_other_formulas": [{"formula": "BaAu13", "space_group": "Fm-3c", "share_of_atoms": 0.538, "formation_energy_eV_per_atom": -0.215, "structure_is_by_analogy": true}, {"formula": "BaAu5Si2", "space_group": "Pnma", "share_of_atoms": 0.308, "formation_energy_eV_per_atom": -0.442, "structure_is_by_analogy": true}, {"formula": "Au", "share_of_atoms": 0.154}], "energy_above_that_mixture_meV_per_atom": 45}, "structure": {"cell": {"a": 5.527, "b": 13.224, "c": 7.153, "beta": 103.96}, "sites": [["Ba", "2a", 0, 0, 0], ["Au", "2c", 0, 0, 0.5], ["Au", "4e", 0.25, 0.25, 0], ["Au", "8j", 0.0637, 0.3913, 0.2375], ["Au", "8j", 0.12, 0.1837, 0.3479], ["Si", "2d", 0, 0.5, 0.5]], "relaxed_in": "r²SCAN", "before_relaxation": {"source": "a guess, made by putting other elements into a known structure and scaling its cell", "space_group": "C2/m", "cell": {"a": 5.528, "b": 12.987, "c": 7.514, "beta": 106.78}, "sites": [["Ba", "2a", 0, 0, 0], ["Au", "2c", 0, 0, 0.5], ["Au", "4e", 0.25, 0.25, 0], ["Au", "8j", 0.083, 0.3908, 0.2158], ["Au", "8j", 0.1272, 0.1842, 0.3486], ["Si", "2d", 0, 0.5, 0.5]]}}, "notes_on_the_results": {"notes": ["DFT reaches this structure both by itself and after a learned potential has taken the relaxation's first steps. No distortion of lower symmetry was looked for, except any that an order of spins or orbitals brings, so the crystal may be unstable against one.", "No lower state came from starting with parallel spins."]}, "run_times": {"relaxation_and_ground_state": ["The learned potential PET-MAD, first guess at the structure, which DFT may not use (13 atoms): 18 s on 4 vCPUs (AMD EPYC).", "r²SCAN single point, 3 runs (13 atoms): from 21 s (45 k-points, spin-polarised) to 22 s (144 k-points, light settings) on 4 vCPUs (Intel Xeon), summing to 64 s.", "r²SCAN single point, 3 runs (13 atoms): from 6 s (144 k-points, spin-polarised, light settings) to 29 s (375 k-points) on 16 vCPUs, summing to 42 s.", "r²SCAN relaxation, 2 runs (13 atoms): 12 s (60 k-points, 5 steps) and 25 s (160 k-points, 6 steps) on 16 vCPUs (Intel Xeon).", "r²SCAN single point with band energies (13 atoms, 160 k-points, bands at 295 k-points): 24 s on 16 vCPUs (Intel Xeon).", "r²SCAN single point with density of states (13 atoms, 80 k-points, 640-point k-mesh for the density of states): 11 s on 16 vCPUs (AMD EPYC).", "r²SCAN+SOC single point with density of states (13 atoms, 80 k-points, 640-point k-mesh for the density of states): 41 s on 16 vCPUs (AMD EPYC).", "Together these used 47 vCPU-minutes."]}}